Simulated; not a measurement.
{"formula": "UNF", "space_group": "P4/nmm", "property": "electric field gradients and quadrupole couplings", "method": {"name": "r²SCAN", "program": "dft", "known_error": "In our tests on 74 crystals, none a known magnet or with a U, 83 quadrupole couplings lay typically 10% from the measured ones, but small ones can be far off, and in four salts with nearly degenerate d orbitals Fe's Mössbauer splittings were mostly 1.6 to 3 times too large."}, "notes": ["The gradients are for atoms at rest. Vzz is the tensor's principal value of largest size. A coupling is the size of eQVzz/h, for the isotope's tabulated quadrupole moment Q (Stone, IAEA, INDC(NDS)-0833, 2021).", "Spin–orbit coupling is left out, which can move the gradients at and beside U. In our tests it moved some heavy elements' by next to nothing, and Bi's in Bi₂Se₃ by over half.", "The gradients are those of the magnetic state, whose order, uneven filling of the orbitals or slight distortion can give a site a gradient or an asymmetry that the structure's symmetry forbids. Where it makes a site's atoms differ, the largest is given. An NQR line leaves out the hyperfine field of that order, which would split it.", "The remaining notes are on the crystal's structure and ground state.", "A partly filled 5f shell has several states in r²SCAN, and a calculation can end in one that is up to 0.1 eV per atom above the lowest, with another gap and another ranking of the magnetic orders. In our tests against measurement, r²SCAN bound U₂N₃ too strongly, by 0.12 to 0.15 eV per atom, though it had UN's formation energy right.", "The ground state's moments on uranium are the spins alone, without the orbital moments that spin–orbit coupling brings. The real moments on uranium, and their order, may be quite different, or they may vanish.", "r²SCAN puts the filled 5f levels of uranium too high and the empty ones too low, so the real gap may be much wider than r²SCAN's, as it was by 1.5 to 2 eV in our tests of three dioxides.", "The ground state's two gaps alone don't show whether spin–orbit coupling has inverted the bands.", "With spin–orbit coupling a gap in r²SCAN is usually too narrow, unless the bands are inverted, so it needn't be nearer the real one than the gap without.", "r²SCAN can choose the wrong magnetic order, or give one to a crystal that really has none."], "values": {"sites": {"U": {"Vzz_1e21_V_per_m2": null}, "N": {"Vzz_1e21_V_per_m2": 0.148, "asymmetry": 0.0, "Vzz_axis": "along c", "isotope": "14N", "quadrupole_coupling_size_MHz": 0.073, "highest_NQR_line_MHz": 0.055}, "F": {"Vzz_1e21_V_per_m2": 1.03, "asymmetry": 0.0}}}, "structure": {"origin_choice": 2, "cell": {"a": 3.922, "c": 5.737}, "sites": [["U", "2c", 0.25, 0.25, 0.2014], ["N", "2a", 0.75, 0.25, 0], ["F", "2b", 0.75, 0.25, 0.5]], "relaxed_in": "r²SCAN", "starting_structure": "a guess, made by putting other elements into another crystal's structure, and relaxing or resizing it with learned potentials"}, "ground_state": {"method": "r²SCAN", "program": "dft", "energy_above_hull_meV_per_atom": 0, "magnetic_order": "antiferromagnetic"}, "notes_on_the_results": {"notes": ["In 10²¹ V/m², Vzz comes out as −3.73 (asymmetry 0.00) at U. That isn't given as a value, since the f shell may be partly filled, and this calculation can't be relied on for which of its orbitals are filled.", "By Löwdin's projections, N's p orbital along the axis of Vzz holds 1.34 electrons, and the two across it 1.32 each on average. These counts move charge from anions to cations, so they compare only between sites with like neighbours, and to about 0.03 electron. In our tests an imbalance of under 0.2 electron followed the gradient poorly."]}, "run_times": {"this_property": ["r²SCAN single point with electric field gradients (12 atoms, 256 k-points, spin-polarised): 32 s on 4 vCPUs (AMD EPYC).", "r²SCAN single point (12 atoms, 256 k-points, spin-polarised): 81 s on 4 vCPUs (Intel Xeon).", "Together these used 7.5 vCPU-minutes."]}}